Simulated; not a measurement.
{"property": "formation energy and charge levels of a defect in a 2D semiconductor or insulator", "host": "monolayer PdS₂ (pentagonal)", "formula": "PdS2", "defect": "Co on a site of Pd", "symbol": "Co_Pd", "series": ["Atoms on a site of Pd, in monolayer PdS₂, with what is put in changing", "Monolayers with Co on the site of a cation, with the host changing"], "method": "Plane-wave PAW DFT in our DFT code, on a free-standing monolayer that repeats only in its plane, with no symmetry and no vibrations. r²SCAN+rVV10 made 68 rough relaxations in a cell of 48 sites at one k-point, from different sites, remade bonds, random moves and net spins, and from the lowest neutral shapes among 120 relaxations in the learned potential PET-MAD and in another. r²SCAN+rVV10 relaxed the lowest few at each charge in the main cell of 72 sites at Γ, and HSE06, which has no dispersion here, relaxed the lowest few of those, and each charge's shape at the next. r²SCAN+rVV10 also tried HSE06's lowest. rev-vdW-DF2 relaxed only r²SCAN+rVV10's lowest, or failing that HSE06's. Each of these three functionals has its own lattice, which is held. Forces were brought under 0.025 eV/Å. The charges from −2 to +2 were tried. The screened hybrid is a single point on HSE06's structure. It is r²SCAN with a share of exact exchange that follows the sheet's calculated screening, from 7% at short range to 100% at long range. Spin–orbit coupling is only in the values that name it, which are single points with any moment along the normal. Each listed charge's lowest state in the main cell was tested by our DFT code's search for lower electronic states. A charged cell is corrected to a lone defect by our own form of the dielectric-slab correction (after Komsa and others, Phys. Rev. X 4, 031044), with r²SCAN+rVV10's static polarisabilities and the far atoms' potentials.", "lab_check_and_known_error": "This kind missed its lab check for levels, sites and ionisation energies, and passed it for the type of doping. The levels were measured by tunnelling in Mo and W dichalcogenides on substrates, while these sheets are free, and are themselves uncertain by 0.1 to 0.35 eV. With spin–orbit shifts added, HSE06's one-electron levels missed 21 measured depths by 0.30 eV on average (14% of the gap, against a mark of 10%), mostly by being shallower, and ordered 87% of clearly different pairs rightly. Its charge transition levels missed 12 by 0.29 eV (15%), the screened hybrid's by 0.27 (14%), and both ordered only 55% rightly. HSE06 had the measured type of doping in 24 of 26 cases, and the site, shape or spin in 10 of 14, some of them measured on thicker crystals, and two hosts' ionisation energies missed by 3% on average. Before doubtful measurements were set aside those were 25 of 29, 10 of 15 and, for three hosts, 6%. No formation energy was checked against a measurement. In r²SCAN+rVV10, and mostly in Mo and W dichalcogenides, a cell about twice as large moved formation energies and levels by 0.02 eV on average (under 1% of the mean energy or gap), though a shallow carrier's can move by 0.2. In that functional VASP repeated 49 formation energies to 0.02 eV on average (0.7% of their mean size), and 99 levels to under 0.01 eV (0.3% of the gap). In 59 cases from across this kind, a search with three times the starts found an HSE06 state that was over 0.1 eV lower (4% of a typical gap) at 10 of 195 charges, by up to 0.85 eV, though at none in a Mo or W dichalcogenide.", "definitions": "A defect counts as named while its guests stay near their sites and no other atom leaves its own by most of a bond. Other defects of the same atoms, such as swaps, weren't searched in full. Charge transition levels are thermodynamic, between the lowest shapes and spins found at each charge, and include the weakly screened energy of charging a sheet in vacuum. Of the band gaps, only the screened hybrid's and G₀W₀'s have that energy too, so a level just beyond another method's edge (a negative depth) can be inside a free sheet's gap. The screened hybrid's depths can be a few tenths of an eV too large, as its gap is mostly wider than G₀W₀'s and lacks spin–orbit coupling. A substrate or a dielectric would narrow the gap, and make donors and acceptors shallower. A carrier spreads over the cell if its mean weight on the outer half of the atoms is over 60% of that on all. A charge that is only such a carrier isn't counted, and a method that doesn't hold a charge has no value for its levels. A defect that is positive at mid-gap acts as a donor, and one that is negative as an acceptor, while a neutral one may still be a deep trap. There two charges are given where a level lies within 0.1 eV, and a neutral defect's spread carrier counts as given up. The screening length is 2π times the in-plane polarisability. One-electron levels are Kohn–Sham eigenvalues above that method's valence band, aligned by the far atoms with no charge correction. They're among the ten bands on either side of the last filled one, less those that spread over the cell. Without spin or spin–orbit coupling each holds two electrons. HSE06's solid reservoirs have r²SCAN+rVV10's cells, which are scaled to its own minimum unless they hold layers, chains or molecules. In a limit that is rich in one of the host's elements, the monolayer sets the other's, and no further compound is considered. A method in which the monolayer is unstable against its elements has no such limits. Heights count from the bent sheet, and nearest atoms are in Å from the defect's middle, with z along the normal. Moments are Hirshfeld's. A small v is a vacancy.", "notes": ["HSE06 suits metals poorly, so its formation energies that rest on metallic Pd are less sure, though the levels don't rest on that. In HSE06, r²SCAN+rVV10 and rev-vdW-DF2 that metal has a cohesion of about 3.0, 4.4 and 4.0 eV an atom.", "The functionals differ over magnetic metals, and HSE06 suits them least, so formation energies from metallic Co are less sure, though the levels don't rest on that. In HSE06, r²SCAN+rVV10 and rev-vdW-DF2 that metal has 2.0, 1.7 and 1.6 μB, and a cohesion of 3.2, 4.9 and 5.2 eV an atom.", "Co_Pd(+1) ended with other moments in rev-vdW-DF2 than it started with.", "At the charge +2, r²SCAN+rVV10 didn't hold a further hole at the defect.", "At the charge -2, HSE06 didn't hold a further electron at the defect.", "In the screened hybrid the charge +1 is stable over less than 0.15 eV, which is within the method's error.", "In the screened hybrid the charge -1 is stable over less than 0.15 eV, which is within the method's error."], "host_values": {"lattice_constants_Å": {"HSE06": [5.427, 5.524], "r²SCAN+rVV10": [5.407, 5.526], "rev-vdW-DF2": [5.435, 5.551]}, "bonds_in_HSE06_Å": {"S–S": [2.08], "Pd–S": [2.31, 2.32]}, "band_gap_eV": {"HSE06": 2.19, "screened hybrid": 2.76, "r²SCAN+rVV10": 1.44, "rev-vdW-DF2": 1.3, "r²SCAN+rVV10 with spin–orbit coupling": 1.41, "G₀W₀ from r²SCAN, on HSE06's structure": 2.49}, "valence_band_from_the_vacuum_eV": {"HSE06": -6.2, "screened hybrid": -6.53, "r²SCAN+rVV10": -5.75, "rev-vdW-DF2": -5.78, "r²SCAN+rVV10 with spin–orbit coupling": -5.75}, "static_screening_length_in_r²SCAN+rVV10_Å": 24.8, "formation_energy_eV_per_formula_unit": {"HSE06": -1.29, "r²SCAN+rVV10": -0.65, "rev-vdW-DF2": -0.58}}, "formation_energy_when_neutral_eV": {"from hcp Co and fcc Pd": {"HSE06": 0.22, "r²SCAN+rVV10": 0.32, "rev-vdW-DF2": 0.5}, "on the two limits": "They are lower bounds, since a guest's own compounds with the host's elements may form first, which can raise them by several eV.", "S-rich, with Co from hcp Co": {"HSE06": -1.07, "r²SCAN+rVV10": -0.33, "rev-vdW-DF2": -0.08}, "Pd-rich, with Co from hcp Co": {"HSE06": 0.22, "r²SCAN+rVV10": 0.32, "rev-vdW-DF2": 0.5}}, "charge_with_the_Fermi_level_at_mid_gap": {"HSE06": "0", "screened hybrid": "0", "r²SCAN+rVV10": "0", "rev-vdW-DF2": "0"}, "charges_stable_within_the_gap": {"HSE06": [0], "screened hybrid": [1, 0, -1]}, "charge_transition_levels": [{"transition": "(+1/0)", "from_the_vacuum_eV": {"HSE06": -6.46, "screened hybrid": -6.46, "rev-vdW-DF2": -6.14}, "above_the_valence_band_eV": {"HSE06": -0.25, "screened hybrid": 0.07, "rev-vdW-DF2": -0.36}, "below_the_conduction_band_eV": {"HSE06": 2.44, "screened hybrid": 2.69, "rev-vdW-DF2": 1.66}}, {"transition": "(0/-1)", "from_the_vacuum_eV": {"HSE06": -3.81, "screened hybrid": -3.88, "r²SCAN+rVV10": -3.92, "r²SCAN+rVV10 with spin–orbit coupling": -3.91}, "above_the_valence_band_eV": {"HSE06": 2.39, "screened hybrid": 2.65, "r²SCAN+rVV10": 1.84, "r²SCAN+rVV10 with spin–orbit coupling": 1.83}, "below_the_conduction_band_eV": {"HSE06": -0.21, "screened hybrid": 0.1, "r²SCAN+rVV10": -0.4, "r²SCAN+rVV10 with spin–orbit coupling": -0.42}}], "agreement_of_the_methods": "HSE06, r²SCAN+rVV10 and rev-vdW-DF2 agree on the sign of the formation energy from the elements, and span 0.28 eV, or 56% of the largest. HSE06, screened hybrid, r²SCAN+rVV10 and rev-vdW-DF2 agree on its charge at mid-gap. From the vacuum, the 3 functionals' (+1/0) levels span 0.32 eV, or 15% of HSE06's gap. From the vacuum, the 3 functionals' (0/-1) levels span 0.11 eV, or 5% of HSE06's gap.", "states": [{"charge": 1, "method": "HSE06", "net_spin_μB": 2, "structure": "One Co lies on a site of Pd, with 4 S at 2.26 Å.", "largest_moments_μB": ["Co 2.15"], "Bader_charges_e": ["Co +0.95"], "one_electron_levels_in_the_gap_eV": {"HSE06": ["0.78: up, empty, 67% on S, 19% on Co, 14% on Pd", "2.11: up, empty, 52% on S, 47% on Pd", "1.43: down, empty, 69% on Co, 23% on S, 8% on Pd", "1.55: down, empty, 70% on Co, 20% on S, 10% on Pd", "2.12: down, empty, 47% on S, 31% on Pd, 23% on Co", "2.16: down, empty, 50% on S, 43% on Pd, 7% on Co"]}, "charge_correction_eV": 0.73, "nearest_atoms": ["Co 0.00 0.00 0.00", "S -0.57 2.13 0.49", "S 0.57 -2.13 -0.49", "S -2.13 -0.59 0.50", "S 2.13 0.59 -0.50", "S 3.29 -0.62 0.72", "S -3.28 0.62 -0.72", "S 0.61 3.38 -0.67", "S -0.61 -3.38 0.68"], "next_states_found": [{"higher_by_eV": {"HSE06": 0.95}, "net_spin_μB": 0, "structure": "One Co lies on a site of Pd, with 4 S at 2.09 (×2) and 2.24 (×2) Å. The sheet bends by 0.3 Å across the cell."}]}, {"charge": 0, "method": "HSE06", "net_spin_μB": 1, "structure": "One Co lies on a site of Pd, with 4 S at 2.24 Å.", "largest_moments_μB": ["Co 1.17"], "Bader_charges_e": ["Co +0.78"], "one_electron_levels_in_the_gap_eV": {"HSE06": [], "r²SCAN+rVV10 with spin–orbit coupling": ["1.41: empty"]}, "nearest_atoms": ["Co 0.00 0.00 0.01", "S 0.57 -2.08 -0.53", "S -0.57 2.08 0.54", "S 2.09 0.60 -0.56", "S -2.09 -0.60 0.57", "S -3.26 0.60 -0.67", "S 3.26 -0.60 0.68", "S 0.57 3.36 -0.65", "S -0.58 -3.36 0.66"], "next_states_found": [{"higher_by_eV": {"HSE06": 0.28}, "net_spin_μB": 3, "structure": "One Co lies on a site of Pd, with 4 S at 2.37 Å."}]}, {"charge": -1, "method": "HSE06", "net_spin_μB": 2, "structure": "One Co lies on a site of Pd, with 4 S at 2.29 (×2) and 2.34 (×2) Å.", "largest_moments_μB": ["Co 1.90"], "Bader_charges_e": ["Co +0.69"], "one_electron_levels_in_the_gap_eV": {"HSE06": ["0.01: up, filled, 70% on S, 29% on Pd", "0.13: up, filled, 71% on S, 28% on Pd", "0.22: up, filled, 65% on S, 24% on Pd, 12% on Co", "1.47: up, filled, 59% on S, 27% on Co, 14% on Pd", "0.01: down, filled, 70% on S, 29% on Pd", "0.13: down, filled, 71% on S, 28% on Pd", "0.34: down, filled, 77% on Co, 19% on S", "0.63: down, filled, 61% on Co, 30% on S, 10% on Pd", "0.72: down, filled, 63% on Co, 28% on S, 9% on Pd"], "r²SCAN+rVV10 with spin–orbit coupling": ["0.12: filled", "0.17: filled", "0.34: filled", "1.36: filled"]}, "charge_correction_eV": 0.7, "nearest_atoms": ["Co 0.00 0.00 0.01", "S -0.58 2.14 0.58", "S 0.58 -2.14 -0.57", "S 2.15 0.63 -0.67", "S -2.15 -0.63 0.69", "S -3.29 0.58 -0.55", "S 3.29 -0.58 0.56", "S 0.56 3.39 -0.63", "S -0.56 -3.39 0.64"], "next_states_found": [{"higher_by_eV": {"HSE06": 0.5}, "net_spin_μB": 0, "structure": "One Co lies on a site of Pd, with 4 S at 2.17 Å."}]}], "lowest_neutral_shapes_of_the_search": [{"method": "r²SCAN+rVV10, roughly, in the small cell", "above_the_lowest_eV": 0.0, "net_spin_μB": 1, "structure": "One Co lies on a site of Pd, with 4 S at 2.20 (×2) and 2.22 (×2) Å."}, {"method": "r²SCAN+rVV10, roughly, in the small cell", "above_the_lowest_eV": 1.5, "net_spin_μB": 3, "structure": "One S lies 0.55 Å outwards and 1.03 Å sideways from a site of S, with 1 S at 2.08 Å, 1 Co at 2.37 Å and 1 Pd at 2.39 Å. From it, that site's other neighbours are 1 Pd at 3.52 Å. One Co lies 0.29 Å along the normal and 0.23 Å sideways from a site of Pd, with 4 S at 2.25, 2.33 and 2.37 (×2) Å. From it, that site's other neighbours are 1 S at 3.07 Å. Those two sites are 3.38 Å apart. Of the host's atoms, these have drawn together: Pd–S from 3.38 to 2.40 Å. The sheet bends by 0.2 Å across the cell."}], "run_times": ["r²SCAN+rVV10 single point in our DFT code (48 atoms): 17 s on 4 vCPUs (AMD EPYC).", "r²SCAN+rVV10 rough relaxations of the search, up to eight in turn, in our DFT code, 17 runs (48 atoms): 91 to 2,195 s each on 4 vCPUs (AMD EPYC 9755).", "relaxations with a learned potential, and not DFT (48 atoms): 8 s on one shared H100.", "relaxations with the learned potential PET-MAD, and not DFT (48 atoms): 114 s on 16 vCPUs (AMD EPYC).", "r²SCAN+rVV10 single point in our DFT code, 4 runs (72 atoms): 37 to 199 s each on 16 vCPUs (AMD EPYC, Intel Xeon, Intel Xeon Platinum 8488C).", "r²SCAN+rVV10 relaxation in our DFT code, 12 runs (72 atoms): 69 to 368 s each on 16 vCPUs (AMD EPYC 9755, Intel Xeon 6975P-C, Intel Xeon Platinum 8124M).", "HSE06 single point in our DFT code (72 atoms): 10 s on one H200.", "HSE06 relaxation in our DFT code, 9 runs (72 atoms): 12 to 21 s each on one H100.", "HSE06 search for a lower electronic state in our DFT code, 3 runs (72 atoms): 38 to 44 s each on one H100.", "screened hybrid single point in our DFT code (72 atoms): 21 s on one H200.", "screened hybrid single point with a search for a lower electronic state in our DFT code, 3 runs (72 atoms): 94 to 126 s each on one H100.", "rev-vdW-DF2 single point in our DFT code (72 atoms): 16 s on 16 vCPUs (AMD EPYC).", "rev-vdW-DF2 relaxation with a search for a lower electronic state in our DFT code, 3 runs (72 atoms): 186 to 275 s each on 16 vCPUs (Intel Xeon 6975P-C).", "r²SCAN+rVV10 search for a lower electronic state in our DFT code, 3 runs (72 atoms): 446 to 642 s each on 16 vCPUs (AMD EPYC 9755, Intel Xeon 6975P-C, Intel Xeon Platinum 8124M).", "r²SCAN+rVV10 spin–orbit single point in our DFT code (72 atoms): 13 s on one H200.", "r²SCAN+rVV10 spin–orbit single point with a search for a lower electronic state in our DFT code, 2 runs (72 atoms): 44 to 45 s each on one H100."]}